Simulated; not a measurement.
{"formula": "InGeAsS", "space_group": "P3m1", "property": "lattice thermal conductivity", "of": {"temperature_K": 600}, "method": {"name": "the phonons' Boltzmann equation with three-phonon, four-phonon and isotope scattering, and wave-like tunnelling between branches, on forces from r²SCAN+rVV10", "program": "The DFT code, phono3py 4.13 and FourPhonon 1.3, with our own scripts for the force constants", "known_error": "In our test of r²SCAN+rVV10 near 300 K on 14 crystals of layers or chains, and none of molecules, it was typically a factor of 1.4 from the measured value, and mostly too high."}, "notes": ["The crystal is taken as perfectly ordered, and any mixing of its elements on one kind of site, as in a solid solution, would usually lower the conductivity, and greatly if their masses differ widely.", "The conductivity is a mean over directions, for the perfect lattice as it is at 0 K, whether or not that survives to this temperature.", "The force constants were fitted to the forces in 150 randomly displaced supercells, with Born charges found by perturbation theory with r²SCAN.", "Across weak bonds the value is the least sure: in three layered crystals, other random supercells moved it by 11 to 24%, and the ratio of the best direction to the worst by up to 37%.", "The strongest bonds set the cubic forces' share, which says little of a loosely held atom.", "The carriers' medians are weighted by the heat that each mode carries, and that of the free path needn't be the product of the other two. These medians follow whichever modes still carry the heat, so more scattering can raise them.", "The carriers' speed along a direction is only its part that way, and the figures that name no direction are of the mean.", "Branches are counted from the lowest at each wavevector.", "The phonons' mesh has 3,969 wavevectors, and a listed mode's share of the heat is that of all its equivalent wavevectors together. The modes nearest Γ also stand for the longer waves that the mesh misses, so their shares, and those of the lowest frequencies, depend on the mesh. The four-phonon rates are sampled at random, so the lifetime and share of a mode that is scattered mostly that way can be far off.", "Tunnelling between branches is in the conductivity, and is left out of the shares of the heat and of the medians.", "The grains' walls are taken to scatter every phonon. The values by axis within one grain include tunnelling.", "Wavevectors q are in the reciprocal axes of the conventional cell."], "caution": "Some of these results are doubtful; see the notes after them.", "values": {"conductivity_W_per_m_K": 6.5, "conductivity_by_axis_W_per_m_K": {"a": 9.2, "b": 9.2, "c": 1.0}, "isotopically_pure_conductivity_W_per_m_K": 6.6, "conductivity_in_100_nm_grains_W_per_m_K": 4.4, "conductivity_by_axis_within_one_100_nm_grain_W_per_m_K": {"a": 6.3, "b": 6.3, "c": 0.59}, "frequency_below_which_heat_is_carried_in_100_nm_grains_cm-1": {"50%": 66, "90%": 111}, "percent_of_heat_by_the_lowest_three_branches_in_100_nm_grains": 55, "lattice_thermal_diffusivity_mm2_per_s": 4.0, "isochoric_heat_capacity_MJ_per_m3_K": 1.61, "heat_carriers": {"median_free_path_nm": 32, "median_speed_km_per_s": 2.1, "median_lifetime_ps": 14, "percent_of_heat_capacity_that_carries_half_the_heat": 3.6}, "heat_carriers_along_the_best_direction": {"median_speed_km_per_s": 1.8, "median_lifetime_ps": 13, "percent_of_heat_capacity_that_carries_half_the_heat": 2.3}, "heat_carriers_along_the_worst_direction": {"median_speed_km_per_s": 0.89, "median_lifetime_ps": 37, "percent_of_heat_capacity_that_carries_half_the_heat": 0.22}, "frequency_below_which_heat_is_carried_cm-1": {"50%": 57, "90%": 107}, "percent_of_heat_by_frequency_cm-1": {"0 to 20": 8, "20 to 40": 23, "40 to 60": 21, "60 to 80": 18, "80 to 100": 14, "100 to 120": 11, "over 120": 4}, "percent_of_heat_by_branch": {"1": 15, "2": 24, "3": 25, "4": 17, "5": 17, "6": 1, "7 to 12": 2}, "modes_that_carry_the_most_heat": [{"branch": 3, "at": "q = (1/21, 0, 0)", "equivalent_wavevectors": 6, "frequency_cm-1": 22, "speed_km_per_s": 4.5, "lifetime_ps": 76, "percent_of_heat": 2.9}, {"branch": 3, "at": "q = (1/21, 0, 1/9)", "equivalent_wavevectors": 6, "frequency_cm-1": 23, "speed_km_per_s": 3.9, "lifetime_ps": 110, "percent_of_heat": 2.7}, {"branch": 3, "at": "q = (1/21, 1/21, 1/9)", "equivalent_wavevectors": 12, "frequency_cm-1": 38, "speed_km_per_s": 3.9, "lifetime_ps": 33, "percent_of_heat": 1.4}, {"branch": 2, "at": "q = (0, 1/21, 1/9)", "equivalent_wavevectors": 6, "frequency_cm-1": 13, "speed_km_per_s": 2.3, "lifetime_ps": 150, "percent_of_heat": 1.3}, {"branch": 2, "at": "q = (1/21, 0, 0)", "equivalent_wavevectors": 6, "frequency_cm-1": 13, "speed_km_per_s": 2.7, "lifetime_ps": 92, "percent_of_heat": 1.3}, {"branch": 3, "at": "q = (0, 1/21, 1/9)", "equivalent_wavevectors": 6, "frequency_cm-1": 25, "speed_km_per_s": 4.2, "lifetime_ps": 38, "percent_of_heat": 1.1}, {"branch": 3, "at": "q = (1/21, 1/21, 0)", "equivalent_wavevectors": 6, "frequency_cm-1": 37, "speed_km_per_s": 4.1, "lifetime_ps": 44, "percent_of_heat": 1.1}, {"branch": 3, "at": "q = (2/21, 0, 1/9)", "equivalent_wavevectors": 6, "frequency_cm-1": 42, "speed_km_per_s": 3.9, "lifetime_ps": 44, "percent_of_heat": 0.9}], "heat_capacity_weighted_anharmonic_linewidth_percent_of_frequency": 1.5, "cubic_forces_at_classical_thermal_displacements_percent_of_harmonic": 24, "four_phonon_percent_of_heat_carrying_phonons_scattering": 19, "tunnelling_percent_of_conductivity": 1}, "structure": {"cell": {"a": 3.823, "c": 7.975}, "sites": [["In", "1a", 0, 0, 0], ["Ge", "1a", 0, 0, 0.329], ["As", "1b", "1/3", "2/3", 0.468], ["S", "1c", "2/3", "1/3", 0.8502]], "relaxed_in": "r²SCAN+rVV10", "starting_structure": "a calculated one from the Alexandria database"}, "ground_state": {"method": "r²SCAN+rVV10", "program": "dft", "energy_above_hull_meV_per_atom": 56, "magnetic_order": "none"}, "notes_on_the_results": {"notes": ["The conductivity would be 31% higher without four-phonon scattering, and 9% lower in the relaxation-time approximation.", "Our own correction for the longest sound waves, which phono3py's mesh samples poorly, gives 5% of the conductivity.", "By the fitted force constants, the lowest optical mode at Γ is 50 cm⁻¹, moving the atoms mostly perpendicular to c, with 41% of its kinetic energy on In, 25% on As and 25% on Ge; and the lowest mode of the waves that double the cell, at A, is 21 cm⁻¹, moving the atoms mostly perpendicular to c, with 41% of its kinetic energy on In, 24% on As, 24% on Ge and 10% on S. Under 40 cm⁻¹ the fit can be off by tens of cm⁻¹, and can hide a weak instability. A mode can be low because its atoms are heavy, so these shares needn't show which atom is held most loosely.", "A separate calculation of its harmonic spectrum, by frozen waves, found no imaginary mode at its own wavevectors.", "The remaining notes are on the crystal's structure and ground state.", "At its size, the gap in r²SCAN+rVV10 is typically 20 to 40% too narrow, by our tests, and can be under half the real one."]}, "run_times": {"this_property": ["Drawing of randomly displaced supercells: 2 s on 4 vCPUs (AMD EPYC).", "r²SCAN+rVV10 single point, 58 runs: from 6 s (32 atoms, 12 k-points) to 15 s (32 atoms, 24 k-points) on 16 vCPUs (AMD EPYC), summing to 8.9 min.", "r²SCAN+rVV10 single point, 96 runs: from 11 s (16 atoms, 18 k-points) to 23 s (24 atoms, 12 k-points) on 4 vCPUs (AMD EPYC), summing to 27 min.", "r²SCAN DFPT permittivity and Born charges with their ground state (4 atoms, 243 k-points, 486-point k-mesh for the density and further k-points of its own for the field's response): 93 s on 4 vCPUs (AMD EPYC).", "phono3py and FourPhonon, phonon Boltzmann transport with three-phonon scattering and randomly sampled four-phonon processes, after a fit of force constants to given forces (4 atoms, 3,969 three-phonon q-points): 7.4 min on 16 vCPUs (AMD EPYC).", "Together these used 6.3 vCPU-hours."]}}